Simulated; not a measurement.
{"formula": "MgTi2O5", "space_group": "Cmcm", "property": "doping limits", "method": {"name": "r²SCAN supercells of the charged native defects, at one k-point, corrected for their size, and set against HSE06's band edges", "program": "VASP 6.6.1, with our DFT code for the band edges and the permittivity, and pydefect 0.10.1 for the correction", "known_error": "Where two crystals' limits differed by 0.75 eV or more, the one with the lower value had reached the higher measured carrier density in 26 of 26 p-type pairs, mostly against three oxides, and 36 of 47 n-type ones, and in wide gaps the limits can be too hopeful by 0.7 eV or more."}, "notes": ["The limits are from vacancies of Mg, Ti and O; interstitial Mg, Ti and O; the antisites O on Mg, O on Ti, Mg on O, Ti on O, Ti on Mg and Mg on Ti. Net charges are in brackets, with any spin. With its electrons paired, each is taken at its usual charges, or, if it has none, at growing charges of both signs, up to one that is too great for it, and beyond 4 only as far as its ions' full charges lead. Unpaired electrons are tried where one of those states has a level for them. A listed state needn't be the defect's stable one anywhere in the gap, and at a high charge may include carriers that the host traps beside it. The supercell has 80 atoms, and its images lie 9.7 Å apart. There, at one mean-value k-point, away from Γ, VASP relaxed 91 defect structures with PBEsol, and then, with r²SCAN, each defect's best at each charge that it held. A relaxation stops, often at its first step in the second functional, once it is predicted to gain under 4 meV more in the first or 8 meV in the second, and that gain is counted. One that runs out of steps may have up to 50 meV left. The size correction (after Kumagai and Oba) uses a static permittivity of 19 to 27 by axis.", "A limit is the Fermi level at which the first of these native defects costs nothing, and says nothing of whether a dopant dissolves or is shallow.", "Aligned by the mean electrostatic potential, HSE06's valence-band top lies 0.66 eV below r²SCAN's, and its conduction-band bottom 0.58 eV above r²SCAN's, whose gap is 3.24 eV with the supercell's settings. HSE06 can make a gap this wide too narrow, and both limits too hopeful. In our tests the limits were up to 0.7 eV too hopeful in main-group oxides and nitrides, and the gaps fell shortest in salts, while those of titanates and a tantalate were about right. The chemical potentials are bounded by the crystal's competing phases, calculated in our DFT code with r²SCAN at 0 K, and by O₂ at 1000 K and 1 bar, with free energies from CODATA and the NIST-JANAF tables. Any lower form of its own formula is ignored.", "The remaining notes are on the crystal's structure and ground state.", "In a wide-gap oxide of Ti, V, Nb, Ta, Mo or W, the gap in r²SCAN is typically 0 to 15% below the measured edge of absorption, by our tests."], "caution": "Some of these results are doubtful; see the notes after them.", "structure": {"cell": {"a": 3.729, "b": 9.725, "c": 10.015}, "sites": [["Mg", "4c", 0, 0.196, 0.25], ["Ti", "8f", 0, 0.1328, 0.5672], ["O", "4c", 0, 0.7832, 0.25], ["O", "8f", 0, 0.0465, 0.113], ["O", "8f", 0, 0.3137, 0.0623]], "relaxed_in": "r²SCAN", "starting_structure": "a calculated one from the Materials Project"}, "values": {"host_band_gap_eV": 4.48, "p_type_limit_above_valence_band_eV": 2.4, "n_type_limit_below_conduction_band_eV": 0.01, "growth_for_these_limits": "the best for each doping", "are_only_lower_bounds": true}, "ground_state": {"method": "r²SCAN", "program": "our DFT code", "energy_above_hull_meV_per_atom": 0, "magnetic_order": "none"}, "notes_on_the_results": {"notes": ["p-type limit: 2.40 eV, counted from the valence-band top into the gap. With the Fermi level there, Ti on Mg (2+) costs nothing. This is in the growth that favours p-type doping most, with chemical potentials, counted from the elements at 0 K, of −5.11 eV for Mg, −7.80 eV for Ti and −1.10 eV for O, in equilibrium with O₂ gas at 1000 K and 1 bar and solid MgTiO₃ from the Materials Project.", "In that growth, with the Fermi level at the valence-band top, the formation energies, in the order in which the donors would pin it, are −4.79 eV for Ti on Mg (2+), −3.42 eV for interstitial Mg (2+), −6.21 eV for interstitial Ti (4+), −9.05 eV for Ti on O (6+), −2.89 eV for the O vacancy (2+), −5.35 eV for Mg on O (4+), −6.17 eV for Ti on O (5+, spin 1/2), −3.36 eV for interstitial Ti (3+, spin 1/2), −2.23 eV for Mg on O (3+, spin 1/2), −2.05 eV for Ti on O (4+, spin 1), 1.13 eV for Ti on O (3+, spin 1/2), 1.19 eV for Mg on O (2+), 1.87 eV for O on Mg (3+, spin 1/2), 2.59 eV for O on Mg (2+, spin 1), 5.00 eV for Ti on O (2+), 3.28 eV for O on Mg (+, spin 1/2) and 7.01 eV for O on Ti (+, spin 1/2). Ti on Mg (2+) has 6 O at 1.91 to 2.10 Å, where Mg had 6 O at 2.00 to 2.20 Å.", "n-type limit: 0.01 eV, counted from the conduction-band bottom into the gap. With the Fermi level there, Mg on Ti (2−) costs nothing. By HSE06's edges that is too near the edge to tell whether n-type doping is hindered. This is in the growth that favours n-type doping most, with chemical potentials, counted from the elements at 0 K, of −2.36 eV for Mg, −2.30 eV for Ti and −3.85 eV for O, in equilibrium with solid MgTiO₃ from the Materials Project and solid Mg₁₁Ti₂₅O₆₀ from the Materials Project.", "In that growth, with the Fermi level at the conduction-band bottom, the formation energies, in the order in which the acceptors would pin it, are −0.01 eV for Mg on Ti (2−), 0.62 eV for the Mg vacancy (2−), 2.40 eV for the Ti vacancy (4−), 3.66 eV for O on Mg (4−), 1.84 eV for interstitial O (2−), 4.24 eV for the Ti vacancy (3−, spin 1/2), 5.19 eV for O on Mg (3−, spin 1/2), 7.28 eV for O on Ti (4−), 8.48 eV for O on Ti (3−, spin 1/2), 3.14 eV for Mg on Ti (−, spin 1/2), 6.69 eV for O on Mg (2−), 4.05 eV for interstitial O (−, spin 1/2), 4.07 eV for the Mg vacancy (−, spin 1/2), 10.67 eV for O on Ti (2−), 7.59 eV for O on Mg (−, spin 1/2) and 12.74 eV for O on Ti (−, spin 1/2). Mg on Ti (2−) has 6 O at 1.96 to 2.26 Å, where Ti had 6 O at 1.80 to 2.19 Å.", "O on Mg (4+) and O on Ti (2+) are left out, since each doesn't hold that charge here, and takes electrons from the valence band or from distant atoms. Interstitial Mg (+), O on Ti (6−), O on Ti (5−), Mg on O (2−), Mg on O (−), Ti on O (2−) and Ti on O (−) are left out, since each doesn't hold that charge here, and gives electrons to the conduction band or to distant atoms. Whether a defect holds a charge was tested only in PBEsol or r²SCAN, so a state that is left out might be held with the Fermi level between r²SCAN's band edge and HSE06's. The n-type limit lies beyond r²SCAN's own band edge, so such a state could pin the Fermi level sooner.", "A self-trapped electron in the perfect crystal, which isn't counted here, costs nothing with the Fermi level 0.24 eV below the conduction-band bottom, so by this method it pins the Fermi level there first."]}, "run_times": {"this_property": ["Our DFT code, r²SCAN single point (16 atoms, 48 k-points): 5 s on 4 vCPUs (AMD EPYC).", "Our DFT code, HSE06 single point with band energies (16 atoms, 30 k-points, bands at 3 k-points): 40 s on 16 vCPUs (AMD EPYC).", "Our DFT code, r²SCAN single point with band energies (16 atoms, 108 k-points, bands at 4 k-points): 7 s on 4 vCPUs (AMD EPYC).", "Our DFT code, r²SCAN DFPT Γ-point phonons, permittivity and Born charges with their ground state (16 atoms, 48 k-points, further k-points of its own for the field's response): 28 s on 16 vCPUs (AMD EPYC).", "pydefect, finite-size charge corrections, 126 runs: 2 to 4 s each on 4 vCPUs, summing to 4.9 min.", "Its runs, timed or not, include those on the perfect crystal, and any on an element, but not those behind its hull of competing phases."]}}